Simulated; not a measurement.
{"material": "amorphous SiO₂/largely crystalline HfO₂ with an oxide layer of C, at 10.9×10¹⁴ cations/cm²", "family": "thinner and thicker dipole layers between amorphous silica and largely crystalline hafnia", "design": {"dopant": "C", "codopant": null, "share": 50, "cations": 12}, "added_cations_1e14_per_cm2": {"C": 10.88}, "method": "Learned potentials made this structure. NEP89 quenched the two films, and PET-MAD relaxed them, and then, with every mass set to 25 u, melted the middle of the stack at 5000 K, held it at 3200 K for 4.5 ps, cooled it to 1400 K in 9 ps and then to 100 K, and relaxed it. r²SCAN at 500 eV (PAW, Γ point, dipole correction) then relaxed it for up to 12 steps, towards 0.12 eV/Å. Atoms tagged 0 stayed where the potentials put them, and those tagged 2 moved as one body. The undoped stacks' and crystalline oxides' values were calculated beforehand in the DFT code, with the same PAW files. A threshold shift is the vacuum step of a blank, which is the same stack with a layer of HfO₂, less this stack's. In trials with C alone, at eight cations a cell, no chain of bonds joined the silica to the hafnia in 12 of 16 cells. The shift of such a cell is that of two separate faces with the oxide between them, and not of a bonded gate stack. About half of the carbon was free CO₂. The blank's layer has as many cations as this one. What HSE06 adds to the blank is taken from a blank with eight. No cell was tested for whether bonds still join the silica to the hafnia.", "check_against_measurements": "At this dose the method failed its check. With La, Al and Y, mean shifts from the blank were 0.37 V off, where predicting no shift gives 0.29, though the three came out in the measured order. From the stack with no layer, which wasn't the check's zero, they were 0.20 V off. The measured values were interpolated or scaled from other doses, and the other elements and quantities are unchecked at this one. No measured shift was compared for C.", "limits": "There is no silicon channel, gate metal or fixed charge, and the layer was put at the interface by hand. The potentials have no explicit long-range electrostatics. PET-MAD's energies favour large dipoles more than r²SCAN's do, so it probably exaggerates differences between layers. The slab's free faces can set its gap. The melt's height is fixed by an assumed volume for each oxide, which the added thickness mostly repeats.", "note": "This is one small glass. Its step scatters from glass to glass by 0.6 to 1.2 V, depending on the layer, so only the mean of many is a prediction. A state's shares are as the DFT code divides it among the atoms, and another division would give other shares.", "zero_of_the_shifts": "The blank only adds HfO₂ to HfO₂, which should shift nothing, yet its vacuum step lies 0.41 ± 0.05 V from that of the stack with no layer, for an unknown cause. So the zero of these shifts is unsure by about that much, and those from the blank were mostly more negative than the measured ones.", "r2SCAN": {"vacuum_step_hafnia_less_silica_eV": 0.941, "slab_gap_eV": 3.109, "highest_filled_state_shares": {"O": 0.95, "Si": 0.0, "Hf": 0.05, "C": 0.0}, "lowest_empty_state_shares": {"O": 0.69, "Si": 0.28, "Hf": 0.0, "C": 0.03}, "threshold_shift_V": -2.227, "largest_force_left_eV_per_angstrom": 1.776, "dopants": {"C": {"effective_coordination_number": 2.0, "oxygen_bond_angstrom": 1.163, "share_of_its_oxygens_on_Si": 0.0, "share_of_its_oxygens_on_Hf": 0.25}}, "Si_O_Si_bridges": 48, "oxygens_on_one_Si": 0, "O_O_bonds": 0}, "structure_from_the_learned_potentials": {"cell_angstrom": [10.5, 10.5, 32.0], "elements": "O O Si Si Si Si O Si O O O Si O O O O O O O O Si Si Si Si O O O O O O O Si O O O O O O Si O Si O O O Si Si Si Si O O Si Si Si O O O Si O O O O O O Si Si Si O O O O O O Hf O O O Hf O Hf O O Hf Hf O Hf O O O O Hf O Hf Hf O O O O O O O O O O O O O O O O Hf O O Hf Hf O Hf O O O O Hf Hf Hf O Hf Hf Hf Hf O O O O O O Hf O O O O Hf Hf O O Hf O O O O C C O C O C O O O O O O O C O O O C O O O C O O O C C O C C C O", "tags": "010000111110011101010010010000100010011011011011111011111011000100110000112111222221222122211122112221212111111212222112121212211211222112112121111111111111111111111111111111111111", "positions_angstrom": [[1.488, 1.186, 6.832], [3.68, 1.499, 9.74], [5.208, 3.607, 6.176], [2.001, 6.512, 8.397], [0.108, 1.765, 7.527], [2.524, 10.424, 6.606], [0.298, 3.872, 10.941], [8.116, 1.21, 11.643], [3.618, 3.274, 11.66], [5.76, 4.334, 19.164], [7.008, 2.348, 11.964], [10.142, 4.735, 7.827], [2.964, 9.984, 8.125], [9.708, 9.023, 10.376], [3.993, 0.565, 12.173], [7.86, 10.438, 12.622], [0.076, 7.246, 5.033], [7.188, 8.716, 10.594], [6.92, 10.474, 6.045], [8.608, 7.96, 12.554], [5.449, 0.636, 6.379], [6.545, 5.991, 6.318], [4.167, 4.784, 11.428], [3.738, 6.014, 6.041], [5.057, 3.62, 7.793], [6.617, 3.85, 9.849], [7.717, 6.801, 5.562], [5.443, 2.107, 5.7], [2.614, 6.814, 5.209], [1.752, 9.341, 5.675], [2.218, 7.157, 9.857], [5.653, 4.68, 8.856], [9.348, 0.839, 7.018], [1.266, 7.563, 7.401], [4.683, 9.613, 10.141], [9.539, 5.99, 7.006], [3.376, 6.123, 7.626], [3.254, 8.487, 11.995], [9.513, 4.822, 10.598], [9.103, 8.836, 6.148], [4.446, 9.541, 11.754], [0.209, 1.79, 9.173], [10.342, 3.314, 7.046], [9.629, 1.745, 11.729], [6.873, 3.884, 11.448], [9.23, 7.217, 5.962], [3.261, 1.744, 11.289], [7.321, 8.952, 12.195], [4.468, 5.188, 9.871], [9.136, 4.448, 9.065], [0.328, 2.24, 10.752], [4.172, 0.146, 9.004], [2.34, 7.26, 11.477], [8.316, 4.569, 11.656], [9.767, 6.404, 10.618], [0.859, 7.65, 12.092], [9.854, 7.776, 11.456], [7.96, 9.428, 8.242], [1.659, 1.602, 11.39], [8.012, 0.655, 10.118], [6.523, 4.466, 5.75], [3.907, 4.44, 5.614], [3.986, 0.092, 5.859], [8.273, 9.589, 9.779], [1.427, 7.761, 5.784], [8.323, 10.082, 6.816], [5.654, 4.722, 12.149], [3.081, 5.873, 11.981], [5.176, 6.732, 5.851], [1.083, 5.178, 8.437], [6.45, 5.825, 7.969], [5.37, 0.556, 7.998], [7.501, 1.792, 22.792], [3.998, 3.21, 21.277], [7.496, 4.248, 25.145], [7.495, 3.216, 21.255], [5.75, 9.614, 21.67], [4.003, 5.67, 21.324], [7.496, 8.029, 26.524], [0.501, 6.782, 24.942], [3.996, 4.254, 25.154], [5.747, 5.364, 25.428], [3.994, 8.032, 26.53], [3.997, 0.418, 21.329], [5.746, 0.12, 25.436], [0.496, 4.253, 25.154], [9.246, 1.483, 26.916], [5.726, 8.19, 16.204], [2.245, 1.488, 26.924], [3.996, 2.784, 26.548], [5.746, 1.485, 26.914], [2.252, 9.625, 21.677], [7.495, 7.044, 22.8], [5.751, 2.905, 23.079], [2.246, 9.18, 26.961], [2.246, 3.932, 26.967], [4.484, 4.072, 16.129], [9.255, 8.152, 23.078], [9.242, 3.928, 26.966], [0.499, 9.507, 25.144], [3.988, 1.535, 24.961], [7.504, 0.422, 21.329], [2.244, 6.738, 26.907], [7.497, 8.466, 21.291], [7.494, 1.53, 24.959], [0.499, 0.41, 21.345], [9.246, 2.914, 23.066], [5.735, 5.623, 23.286], [9.246, 5.618, 23.27], [5.74, 4.374, 21.674], [4.002, 8.463, 21.298], [3.984, 6.783, 24.944], [9.252, 9.621, 21.667], [0.498, 8.03, 26.529], [5.748, 9.176, 26.956], [2.246, 0.126, 25.442], [7.496, 9.503, 25.138], [2.245, 8.153, 23.083], [7.478, 5.672, 21.34], [3.994, 9.507, 25.144], [3.994, 1.789, 22.795], [0.496, 2.783, 26.548], [0.492, 1.793, 22.792], [9.247, 6.733, 26.896], [9.245, 4.382, 21.649], [9.246, 5.364, 25.428], [2.246, 5.37, 25.433], [3.998, 7.038, 22.799], [5.747, 0.376, 23.279], [5.749, 3.93, 26.967], [6.535, 6.358, 15.033], [2.238, 2.904, 23.067], [5.744, 6.736, 26.894], [0.498, 1.535, 24.961], [7.496, 2.781, 26.544], [2.245, 5.615, 23.268], [9.245, 0.38, 23.282], [9.245, 9.173, 26.954], [0.694, 1.057, 17.901], [0.501, 7.037, 22.79], [9.248, 0.12, 25.437], [0.505, 8.455, 21.267], [7.494, 6.777, 24.94], [2.24, 4.366, 21.649], [5.762, 9.726, 19.206], [0.286, 3.274, 17.363], [2.25, 0.38, 23.287], [0.494, 5.67, 21.323], [3.058, 8.71, 15.022], [1.67, 8.868, 18.501], [5.734, 8.952, 12.624], [8.583, 5.968, 18.585], [0.164, 10.478, 14.587], [6.132, 7.272, 15.616], [10.138, 4.822, 14.38], [2.867, 7.566, 14.97], [9.587, 8.598, 15.416], [8.123, 6.888, 18.063], [2.319, 9.51, 19.224], [3.587, 6.47, 18.231], [2.402, 4.72, 19.182], [0.499, 2.169, 17.632], [5.207, 2.356, 14.744], [9.245, 9.628, 19.226], [6.746, 2.726, 17.82], [6.256, 3.52, 18.493], [1.046, 8.229, 17.775], [9.038, 5.017, 19.081], [3.244, 9.85, 15.099], [0.404, 3.952, 14.369], [5.749, 8.152, 23.091], [4.585, 0.486, 17.66], [8.192, 0.038, 17.377], [5.162, 10.359, 18.43], [3.009, 5.6, 18.713], [0.487, 3.213, 21.249], [8.708, 10.089, 18.302], [4.839, 3.216, 15.422], [10.12, 9.535, 14.988], [1.169, 3.078, 14.374]]}, "structure_after_r2SCAN": {"cell_angstrom": [10.5, 10.5, 32.0], "elements": "O O Si Si Si Si O Si O O O Si O O O O O O O O Si Si Si Si O O O O O O O Si O O O O O O Si O Si O O O Si Si Si Si O O Si Si Si O O O Si O O O O O O Si Si Si O O O O O O Hf O O O Hf O Hf O O Hf Hf O Hf O O O O Hf O Hf Hf O O O O O O O O O O O O O O O O Hf O O Hf Hf O Hf O O O O Hf Hf Hf O Hf Hf Hf Hf O O O O O O Hf O O O O Hf Hf O O Hf O O O O C C O C O C O O O O O O O C O O O C O O O C O O O C C O C C C O", "tags": "010000111110011101010010010000100010011011011011111011111011000100110000112111222221222122211122112221212111111212222112121212211211222112112121111111111111111111111111111111111111", "positions_angstrom": [[1.488, 1.186, 6.832], [3.672, 1.495, 9.738], [5.208, 3.607, 6.176], [2.001, 6.512, 8.397], [0.108, 1.765, 7.527], [2.524, 10.424, 6.606], [0.295, 3.874, 10.934], [8.111, 1.218, 11.634], [3.623, 3.288, 11.62], [5.795, 4.947, 18.924], [7.013, 2.36, 11.966], [10.142, 4.735, 7.827], [2.964, 9.984, 8.125], [9.706, 9.034, 10.373], [3.997, 0.58, 12.173], [7.857, 10.447, 12.609], [0.076, 7.246, 5.033], [7.193, 8.713, 10.597], [6.92, 10.474, 6.045], [8.616, 7.972, 12.548], [5.449, 0.636, 6.379], [6.545, 5.991, 6.318], [4.169, 4.798, 11.422], [3.738, 6.014, 6.041], [5.057, 3.62, 7.793], [6.612, 3.848, 9.852], [7.717, 6.801, 5.562], [5.443, 2.107, 5.7], [2.614, 6.814, 5.209], [1.752, 9.341, 5.675], [2.22, 7.164, 9.851], [5.653, 4.68, 8.856], [9.348, 0.839, 7.018], [1.266, 7.563, 7.401], [4.692, 9.622, 10.144], [9.539, 5.99, 7.006], [3.376, 6.123, 7.626], [3.262, 8.501, 11.989], [9.514, 4.833, 10.602], [9.103, 8.836, 6.148], [4.452, 9.556, 11.757], [0.207, 1.787, 9.171], [10.342, 3.314, 7.046], [9.625, 1.741, 11.709], [6.866, 3.893, 11.451], [9.23, 7.217, 5.962], [3.264, 1.755, 11.285], [7.323, 8.959, 12.197], [4.476, 5.203, 9.868], [9.135, 4.464, 9.068], [0.33, 2.243, 10.747], [4.172, 0.146, 9.004], [2.348, 7.281, 11.467], [8.31, 4.58, 11.649], [9.769, 6.414, 10.627], [0.872, 7.681, 12.073], [9.863, 7.792, 11.456], [7.96, 9.428, 8.242], [1.66, 1.619, 11.398], [7.987, 0.654, 10.115], [6.523, 4.466, 5.75], [3.907, 4.44, 5.614], [3.986, 0.092, 5.859], [8.268, 9.591, 9.778], [1.427, 7.761, 5.784], [8.323, 10.082, 6.816], [5.652, 4.738, 12.142], [3.079, 5.888, 11.968], [5.176, 6.732, 5.851], [1.083, 5.178, 8.437], [6.45, 5.825, 7.969], [5.37, 0.556, 7.998], [7.423, 2.382, 22.55], [3.934, 3.801, 21.034], [7.427, 4.854, 24.9], [7.424, 3.798, 21.001], [5.675, 10.202, 21.439], [3.926, 6.267, 21.059], [7.427, 8.634, 26.279], [0.432, 7.388, 24.697], [3.927, 4.859, 24.909], [5.678, 5.97, 25.183], [3.925, 8.637, 26.285], [3.919, 1.017, 21.062], [5.677, 0.726, 25.192], [0.427, 4.858, 24.909], [9.177, 2.089, 26.672], [5.756, 8.239, 16.457], [2.176, 2.093, 26.679], [3.927, 3.389, 26.303], [5.677, 2.091, 26.669], [2.175, 10.217, 21.439], [7.426, 7.641, 22.552], [5.682, 3.512, 22.838], [2.177, 9.786, 26.716], [2.177, 4.538, 26.722], [4.117, 4.24, 16.409], [9.183, 8.757, 22.83], [9.173, 4.534, 26.721], [0.43, 10.112, 24.899], [3.919, 2.14, 24.716], [7.421, 1.014, 21.076], [2.176, 7.343, 26.662], [7.42, 9.054, 21.032], [7.426, 2.136, 24.714], [0.431, 0.996, 21.099], [9.172, 3.504, 22.835], [5.668, 6.234, 23.023], [9.178, 6.226, 23.02], [5.669, 4.971, 21.444], [3.921, 9.052, 21.038], [3.915, 7.388, 24.699], [9.176, 10.216, 21.433], [0.429, 8.636, 26.284], [5.679, 9.782, 26.711], [2.177, 0.732, 25.197], [7.427, 10.108, 24.893], [2.164, 8.759, 22.835], [7.424, 6.267, 21.076], [3.925, 10.113, 24.899], [3.928, 2.381, 22.552], [0.427, 3.389, 26.304], [0.426, 2.377, 22.557], [9.178, 7.339, 26.651], [9.185, 4.95, 21.436], [9.177, 5.969, 25.183], [2.177, 5.976, 25.188], [3.919, 7.636, 22.548], [5.668, 0.985, 23.022], [5.68, 4.535, 26.722], [6.581, 6.066, 16.07], [2.173, 3.503, 22.837], [5.675, 7.342, 26.65], [0.429, 2.141, 24.716], [7.427, 3.387, 26.3], [2.181, 6.226, 23.016], [9.171, 0.983, 23.027], [9.176, 9.779, 26.709], [0.384, 1.755, 17.462], [0.426, 7.631, 22.543], [9.178, 0.726, 25.192], [0.425, 9.035, 20.994], [7.425, 7.382, 24.695], [2.169, 4.947, 21.435], [5.54, 10.426, 18.968], [0.33, 4.003, 16.881], [2.186, 0.984, 23.03], [0.427, 6.253, 21.078], [2.973, 8.265, 15.17], [1.416, 9.379, 18.305], [5.738, 8.966, 12.614], [8.617, 6.493, 18.704], [-0.181, 9.957, 14.742], [6.17, 7.155, 16.268], [10.658, 5.25, 13.803], [2.947, 7.134, 14.912], [8.753, 8.431, 15.536], [8.216, 7.522, 18.375], [2.129, 10.074, 18.912], [3.382, 7.055, 18.04], [2.297, 5.222, 18.964], [0.361, 2.882, 17.183], [4.788, 2.842, 14.688], [9.135, 10.347, 19.0], [6.867, 3.172, 17.882], [6.345, 4.044, 18.426], [0.741, 8.7, 17.654], [9.05, 5.435, 18.958], [3.001, 9.392, 15.426], [1.034, 4.507, 14.01], [5.673, 8.754, 22.843], [4.252, 1.494, 17.84], [7.872, 0.482, 17.159], [4.874, 11.22, 18.428], [2.865, 6.148, 18.535], [0.422, 3.789, 21.019], [8.48, 10.671, 18.093], [4.449, 3.539, 15.545], [9.536, 9.193, 15.139], [1.904, 3.76, 14.21]]}, "run_times": ["melt and quench of 2 cells with the learned potential PET-MAD, 64 runs (180 atoms): 2,877 to 6,051 s each on 4 vCPUs (AMD EPYC, Intel Xeon).", "r²SCAN relaxation, 117 runs (180 atoms): 285 to 1,718 s each on 16 vCPUs (AMD EPYC, Intel Xeon).", "HSE06 single point, 3 runs (180 atoms): 545 to 676 s each on 16 vCPUs (AMD EPYC).", "r²SCAN relaxation, 4 runs (180 atoms): 902 to 1,943 s each on 16 vCPUs (AMD EPYC, Intel Xeon)."]}